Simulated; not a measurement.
{"formula": "BaNiCrS3", "space_group": "Cmcm", "property": "electric field gradients and quadrupole couplings", "method": {"name": "r²SCAN", "program": "our DFT code", "known_error": "In our tests on 74 crystals, none a known magnet or with a U, 83 quadrupole couplings lay typically 10% from the measured ones, but small ones can be far off, and in four salts with nearly degenerate d orbitals Fe's Mössbauer splittings were mostly 1.6 to 3 times too large."}, "notes": ["The gradients are for atoms at rest. Vzz is the tensor's principal value of largest size. A coupling is the size of eQVzz/h, for the isotope's tabulated quadrupole moment Q (Stone, IAEA, INDC(NDS)-0833, 2021). A site's number counts its element's sites in the structure's order.", "The gradient at Ni is less sure than the known error says. In our repeats of gradients over 0.3 × 10²¹ V/m² that passed our other checks, our DFT code's and VASP's sizes differed by over a quarter at 17 of 48 sites of Ni and 12 of 44 of Ir, against 4% of all others.", "The gradients are those of the magnetic state, whose order, uneven filling of the orbitals or slight distortion can give a site a gradient or an asymmetry that the structure's symmetry forbids. Where it makes a site's atoms differ, the largest is given. An NQR line leaves out the hyperfine field of that order, which would split it.", "The remaining notes are on the crystal's structure and ground state.", "Without a U, r²SCAN can turn an insulating sulfide or selenide with moments into a metal, as r²SCAN did GaV₄S₈ in our tests, though most such metals had no gap in HSE06 either.", "r²SCAN can give a metal moments that are too large, or that the real one lacks, and can choose the wrong order."], "caution": "Some of these results are doubtful; see the notes after them.", "values": {"sites": {"Ba": {"Vzz_1e21_V_per_m2": -6.63, "asymmetry": 0.64, "isotope": "137Ba", "quadrupole_coupling_size_MHz": 37.8, "highest_NQR_line_MHz": 20.2}, "Ni": {"Vzz_1e21_V_per_m2": -9.25, "asymmetry": 0.05, "isotope": "61Ni", "quadrupole_coupling_size_MHz": 36.2, "highest_NQR_line_MHz": 18.1}, "Cr": {"Vzz_1e21_V_per_m2": 1.49, "asymmetry": 0.44, "isotope": "53Cr", "quadrupole_coupling_size_MHz": 5.4, "highest_NQR_line_MHz": 2.78}, "S1": {"Vzz_1e21_V_per_m2": 3.49, "asymmetry": 0.32, "Vzz_axis": "along c", "isotope": "33S", "quadrupole_coupling_size_MHz": 5.86, "highest_NQR_line_MHz": 2.98}, "S2": {"Vzz_1e21_V_per_m2": -1.71, "asymmetry": 0.9, "Vzz_axis": "at 79° to its shortest bond (to Ni)", "isotope": "33S", "quadrupole_coupling_size_MHz": 2.87, "highest_NQR_line_MHz": 1.61}}}, "structure": {"cell": {"a": 3.816, "b": 13.242, "c": 9.472}, "sites": [["Ba", "4c", 0, 0.2527, 0.25], ["Ni", "4c", 0, 0.5269, 0.25], ["Cr", "4a", 0, 0, 0], ["S", "4c", 0, 0.938, 0.25], ["S", "8f", 0, 0.3814, 0.5525]], "relaxed_in": "r²SCAN", "starting_structure": "a calculated one from the Alexandria database"}, "ground_state": {"method": "r²SCAN", "program": "our DFT code", "energy_above_hull_meV_per_atom": 73, "magnetic_order": "ferrimagnetic"}, "notes_on_the_results": {"notes": ["By Löwdin's projections, S1's p orbital along the axis of Vzz holds 1.55 electrons, and the two across it 1.62 each on average; S2's p orbital along the axis of Vzz holds 1.60 electrons, and the two across it 1.59 each on average. These counts move charge from anions to cations, so they compare only between sites with like neighbours, and to about 0.03 electron. In our tests an imbalance of under 0.2 electron followed the gradient poorly.", "At Ba, Ni and Cr, a coarser mesh of k-points may change the gradient by up to a quarter, or by 0.04 × 10²¹ V/m² where it is small.", "Where the asymmetry is near 1, Vzz's sign and axis say little."]}, "run_times": {"this_property": ["Our DFT code, r²SCAN single point with electric field gradients, 2 runs (12 atoms, spin-polarised): 44 s (432 k-points) and 89 s (864 k-points) on 16 vCPUs (AMD EPYC).", "Our DFT code, r²SCAN single point (12 atoms, 432 k-points, spin-polarised): 50 s on 16 vCPUs (AMD EPYC).", "Together these used 49 vCPU-minutes."]}}